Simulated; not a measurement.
{"formula": "La3Zn2Ga4", "space_group": "C2/m", "property": "optical response and colour of a metal", "method": {"name": "r²SCAN", "program": "dft", "known_error": "In our tests on 21 metals, its reflectance near 633 nm missed the measured one by 4 percentage points in the median, but by 19 to 28 in copper, TiN and AuAl₂, and in an earlier test by 38 in VN."}, "notes": ["The spectrum is that of independent particles, without local fields or spin–orbit coupling. The free electrons' damping isn't calculated, but taken as 0.1 eV. The transitions between bands are smeared by 0.1 eV, and their lifetimes, which would smooth peaks and dips, are left out.", "A reflectance is a flat surface's at normal incidence, and the colour is that of its mirror reflection in daylight. They and ε are means over polarisations. The film is free-standing and has that mean ε, and the sunlight is AM1.5G. The sphere is far smaller than the wavelength, and a value for a range is a mean over photon energy. The dip is the lowest clear local minimum from 390 to 750 nm, and its place is only rough.", "r²SCAN misplaces the f levels of La, so the transitions from or to them are unreliable.", "The lowest plasmon is taken as the first energy at which ε₁ rises through zero with an ε₂ under 2, or under 5 if that zero is sharp. The strongest peak of energy loss can lie far higher. Over 8 eV ε₁ often grazes zero, so the plasmon can be many eV wide, and another zero could have counted. Its energy hasn't been tested against measurement."], "values": {"unscreened_plasma_energy_of_free_electrons_eV": 2.6, "least_unscreened_plasma_energy_over_polarisations_eV": 2.01, "polarisation_of_plasmon_and_onset": "in the direction in which the crystal conducts best", "lowest_plasmon_eV": 12.67, "interband_onset_eV": null, "reflectance_percent": {"450 nm": 47, "550 nm": 46, "633 nm": 46, "650 nm": 45}, "permittivity_at_633_nm": {"ε1": 4.8, "ε2": 16}, "dip_in_reflectance": {"wavelength_nm": 700, "reflectance_percent": 43}, "interband_ε2": {"0.5 eV": 63, "0.75 eV": 42, "1 eV": 24, "1.25 eV": 20, "1.5 eV": 15, "2 eV": 16, "3 eV": 11, "5 eV": 10}, "colour_CIELAB": {"L*": 74, "a*": 0, "b*": -1, "C*": 1}, "sunlight_absorbed_by_an_opaque_piece_percent": 49, "daylight_through_a_10_nm_film_percent": 29, "width_of_hyperbolic_range_eV": 0.0, "absorption_of_a_small_sphere_in_water_um2_per_um3": {"400 to 700 nm": 17, "700 to 1350 nm": 7.7}, "mean_interband_ε2_from_800_to_2500_nm": 30}, "structure": {"cell": {"a": 11.472, "b": 4.391, "c": 8.713, "beta": 102.39}, "sites": [["La", "2a", 0, 0, 0], ["La", "4i", 0.3351, 0, 0.3323], ["Zn", "4i", 0.3872, 0, 0.7184], ["Ga", "4i", 0.0666, 0, 0.4009], ["Ga", "4i", 0.2926, 0, 0.958]], "relaxed_in": "r²SCAN", "starting_structure": "a calculated one from the Alexandria database"}, "ground_state": {"method": "r²SCAN", "program": "dft", "energy_above_hull_meV_per_atom": 29, "magnetic_order": "none"}, "notes_on_the_results": {"notes": ["The free electrons' plasma energy is 2.60 eV (2.9 along b, 2.8 at 25° from a and 2.0 at 37° from c). The plasmon is given for light polarised in the direction in which the crystal conducts best. That polarisation's ε₁ first rises through zero at 1.09 eV, but with an ε₂ of 23 that is too damped to count as a plasmon. The lowest zero that is sharp, or has little loss, is the plasmon at 12.67 eV.", "For light polarised in the direction in which the crystal conducts best, the ε₂ of the transitions between bands is already over 1 at 0.3 eV, the lowest energy that is looked at, so no onset is given. A clear window, in which it stays under 1 just above the plasmon, is looked for only where the plasmon lies under 5 eV.", "The absorption of a small sphere of it in water has no strong, clear peak between 0.5 and 5 eV, but rises to 52 μm² per μm³ by 5 eV. The sphere's plasmon needs ε₁ near −3.5 and a small ε₂.", "From 2.67 eV to 3.28 eV, ε₁ is negative for one polarisation and positive for another, and that is the widest of several such stretches. But to count as hyperbolic it has to be larger in size than ε₂ in both, and no such range is 0.05 eV wide. Within that stretch it comes nearest at 3.03 eV, where ε is −1.5 + 11i at 28° from c and 1.1 + 8.2i at 40° from a."]}, "run_times": {"this_property": ["r²SCAN single point with independent-particle optics (9 atoms, 300 k-points, 152 bands, k·p interpolation between the k-points): 2.2 min on 4 vCPUs (AMD EPYC)."]}}